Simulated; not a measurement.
{"formula": "YFe2AlC", "space_group": "Cmcm", "property": "orbital make-up of the electronic states", "method": {"name": "r²SCAN, with Löwdin's projections of the states", "program": "our DFT code", "known_error": "In our tests on 61 crystals, our DFT code and VASP agreed within 0.05 eV on a centre and 1 point on a share nine times in ten, but another choice of orbitals often changes a share by 10 to 60% of itself, and typically moves a centre by 0.1 eV, or by 0.3 for an early metal's d and 0.7 for a metal's p."}, "notes": ["Our DFT code projects the states on free atoms' orbitals, made orthogonal by Löwdin's method, and our own script averages over energy, so counts and shares are approximate.", "A shell's centre is the mean energy of the middle 80% of its filled states, over all its element's atoms, and its marks are the means around their 10% and 90% points. Its count includes its share of the bonds, so a formally empty shell has one too.", "Energies are from the Fermi level, and states are counted down to −12 eV, or −17 for Y 4d, Al 3p and C 2p. A shell may have gaps between its marks, so its centre is a mean and needn't be a level. Weight in a distant band can pull a mark far out, and the centre too.", "Densities of states are of both spins, and are converged to about 5%, except beside narrow peaks and in dips. Those at the Fermi level are averaged over about 0.1 eV, so beside a steep edge they take in its tail.", "The rest of the states lies in shells that aren't named, such as most elements' outer s, or in no orbital, as between the atoms. Most metals' empty p shells aren't projected on, so their neighbours' counts and shares take in part of that weight.", "The d shell of Y is wide enough to take in part of the neighbours' states, so its weight in the filled states and at the Fermi level can be too high.", "The remaining notes are on the crystal's structure and ground state.", "r²SCAN puts the magnetic metals Cr, Fe and Co too low in energy beside many of their compounds, so one that has been made can seem unstable, most of all where that element is among its competing phases.", "r²SCAN can give a metal moments that are too large, or that the real one lacks, and can choose the wrong order."], "values": {"filled_shells": {"Y 4d": {"electrons_per_atom": 2.1, "centre_eV": null, "lower_mark_eV": null, "upper_mark_eV": -0.5}, "Fe 3d": {"electrons_per_atom": 6.8, "centre_eV": -2.38, "lower_mark_eV": -4.2, "upper_mark_eV": -0.7}, "Al 3p": {"electrons_per_atom": 2.4, "centre_eV": -2.67, "lower_mark_eV": -5.3, "upper_mark_eV": -0.8}, "C 2p": {"electrons_per_atom": 3.3, "centre_eV": -3.22, "lower_mark_eV": -4.7, "upper_mark_eV": -1.0}}, "states_at_the_fermi_level_per_eV_per_atom": 0.34, "mean_states_per_eV_per_atom_in_ranges_from_the_fermi_level": {"−1.5 to 0 eV": 0.83, "−0.3 to 0 eV": 0.53, "0 to 0.3 eV": 0.32, "0 to 1.5 eV": 0.51}, "shares_at_the_fermi_level_percent": {"Fe 3d": 54, "Y 4d": 17, "Al 3p": 14, "C 2p": 7, "the rest": 8}, "states_at_the_fermi_level_per_eV_per_atom_of_its_element": {"Y 4d": 0.3, "Fe 3d": 0.47, "Al 3p": 0.23, "C 2p": 0.12}}, "structure": {"cell": {"a": 3.602, "b": 10.886, "c": 7.322}, "sites": [["Y", "4c", 0, 0.462, 0.25], ["Fe", "8f", 0, 0.1639, 0.0508], ["Al", "4c", 0, 0.7355, 0.25], ["C", "4a", 0, 0, 0]], "relaxed_in": "r²SCAN", "starting_structure": "a calculated one from the Alexandria database"}, "ground_state": {"method": "r²SCAN", "program": "our DFT code", "energy_above_hull_meV_per_atom": 97, "magnetic_order": "antiferromagnetic"}, "notes_on_the_results": {"notes": ["Part of Y 4d lies far down, among the s bands, which pull its lower mark down to −8.2 eV, and can pull its centre too, which comes out at −2.74 eV, so neither is given as a value.", "Within 1.5 eV of the Fermi level the density of states, per eV and atom and averaged over about 0.1 eV, is highest (1.25) at the lower end of that range. Within 1.5 eV of the Fermi level it is lowest (0.31) at +0.20 eV."]}, "run_times": {"this_property": ["Our DFT code, r²SCAN single point with density of states (20 atoms, 200 k-points, 972-point k-mesh for the density of states, spin-polarised): 1.9 min on 16 vCPUs (AMD EPYC)."]}}